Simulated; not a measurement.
{"formula": "LaCoGe3", "space_group": "I4mm", "property": "relaxed structure and ground state", "method": {"name": "rev-vdW-DF2", "program": "VASP 6.6.1", "in_general": "The crystal is relaxed with density functional theory in VASP, a plane-wave PAW code, using rev-vdW-DF2, a nonlocal van der Waals functional, with spin. DFT starts from a learned potential's guess (PET-MAD or PET-OMat) where that lies near the starting structure, and from the starting structure too where the guess goes far. A few collinear magnetic orders are tried wherever a moment survives, and the relaxation keeps the starting symmetry unless such an order lowers it. All this is at 0 K, for perfectly ordered crystals, without zero-point energy, spin–orbit coupling or a Hubbard U. VASP gives the energies, forces and stresses, and our own optimiser moves the atoms and the cell, with the stress corrected for the finite cutoff."}, "structure": {"cell": {"a": 4.346, "c": 9.856}, "sites": [["La", "2a", 0, 0, 0], ["Co", "2a", 0, 0, 0.3344], ["Ge", "2a", 0, 0, 0.5671], ["Ge", "4b", 0, 0.5, 0.2423]], "relaxed_in": "rev-vdW-DF2", "starting_structure": "a measured one from the Crystallography Open Database", "before_relaxation": {"space_group": "I4mm", "cell": {"a": 4.35, "c": 9.868}, "sites": [["La", "2a", 0, 0, 0], ["Co", "2a", 0, 0, 0.3361], ["Ge", "2a", 0, 0, 0.5659], ["Ge", "4b", 0, 0.5, 0.2353]]}}, "values": {"volume_Å3_per_atom": 18.62, "density_g_per_cm3": 7.42, "formation_energy_eV_per_atom": -0.638, "band_gap_eV": 0.0, "magnetic_order": "none"}, "measured": ["Measured at an unlisted temperature: a = 4.350 Å and c = 9.868 Å (Pecharsky et al., Physical Review B 47, 11839, 1993; COD 1527923). The relaxed volume is 0.3% smaller. In the measured cell, the relaxed fractional coordinates put every atom within 0.05 Å of its measured place."], "notes_on_the_results": {"notes": ["Relaxed LaCoGe₃: space group I4mm, 5 atoms in the primitive cell, 18.62 Å³ per atom, 7.42 g/cm³", "Neighbours: La has 12 Ge (4 at 3.14, 4 at 3.23 and 4 at 3.34 Å) and 5 Co (1 at 3.30 and 4 at 3.48 Å). Co has 5 Ge (1 at 2.29 and 4 at 2.35 Å) and 5 La (1 at 3.30 and 4 at 3.48 Å). Ge1 has 1 Co at 2.29 Å, 4 Ge at 2.78 Å and 4 La at 3.14 Å. Ge2 has 2 Co at 2.35 Å (135° apart), 6 Ge (2 at 2.78 and 4 at 3.07 Å) and 4 La (2 at 3.23 and 2 at 3.34 Å).", "Formation energy: −0.638 eV per atom, from double hcp La (space group P6_3/mmc), ferromagnetic hcp Co (space group P6_3/mmc) and Ge (space group Fd-3m).", "Magnetism: no moments. No lower state came from starting with parallel or opposed spins.", "Band gap (rev-vdW-DF2): none, so it is a metal. The density of states at the Fermi level, averaged over about 0.1 eV, is 0.39 per eV per atom."]}, "run_times": {"this_calculation": ["VASP, rev-vdW-DF2 single point, 9 runs: from 42 s (5 atoms, 256 k-points, light settings) to 7.9 min (10 atoms, 128 k-points, spin-polarised, light settings) on 16 vCPUs, summing to 20 min.", "The learned potential PET-OMat, finite-difference Hessian to precondition DFT's relaxation (5 atoms): 7 s on 4 vCPUs (Intel Xeon).", "VASP, rev-vdW-DF2 relaxation (5 atoms, 200 k-points, 3 steps): 92 s on 16 vCPUs (AMD EPYC).", "VASP, rev-vdW-DF2 single point with band energies (5 atoms, 512 k-points, bands at 114 k-points): 87 s on 16 vCPUs (AMD EPYC).", "Together these used 6.1 vCPU-hours."]}}